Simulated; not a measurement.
{"formula": "CeYTe6", "space_group": "Amm2", "property": "relaxed structure and formation energy", "method": {"name": "r²SCAN+rVV10", "program": "dft", "known_error": "On layered crystals in our tests, it missed measured formation enthalpies by 0.08 eV per atom and volumes by 1.9% on average. Its competing phases and elements may have used any of our builds. Put on one zero, their energies agreed within 0.13 meV per atom in nine of ten, but about one magnetic run in fifty ended in another state."}, "notes": ["A learned potential took the relaxation's first steps, and DFT finished it. No distortion of lower symmetry was looked for, except any that an order of spins or orbitals brings, so the crystal may be unstable against one.", "The values with spin–orbit coupling rest on a further run, with no atom moved and the spins started along c. All the others leave it out.", "The hull is built from a list of measured and predicted phases of these elements, in the same method. Most of those were relaxed by a learned potential and then loosely by DFT, which in a few left the potential's cell as it was.", "In our tests the cohesive energies of 22 transition metals missed by 0.4 eV per atom on average, and a compound carries its elements' errors in proportion.", "The states at the Fermi level are averaged over about 0.1 eV.", "A label such as Te1 counts that element's sites, in the structure's order.", "The formation energy is relative to fcc Ce, hcp Y (ferromagnetic in r²SCAN+rVV10, unlike the real metal; the moments lower that metal by about 40 meV per Y atom) and trigonal Te.", "Our list of phases has no other structure of this formula, so none was compared.", "r²SCAN leaves the 4f electron of trivalent Ce at the Fermi level, which can make an insulator a metal. A partly filled 4f shell has several states in r²SCAN, and a calculation can end in one that is up to 0.1 eV per atom above the lowest.", "r²SCAN+rVV10 can give a metal moments that are too large, or that the real one lacks, and can choose the wrong order.", "The moment on Ce is the spin alone, without the orbital moment, which opposes the spin and is usually larger."], "caution": "Some of these results are doubtful; see the notes after them.", "structure": {"cell": {"a": 4.378, "b": 4.336, "c": 25.846}, "sites": [["Ce", "2a", 0, 0, 0], ["Y", "2b", 0.5, 0, 0.3385], ["Te", "2a", 0, 0, 0.2422], ["Te", "2a", 0, 0, 0.5981], ["Te", "2a", 0, 0, 0.8735], ["Te", "2b", 0.5, 0, 0.0981], ["Te", "2b", 0.5, 0, 0.4632], ["Te", "2b", 0.5, 0, 0.7426]], "relaxed_in": "r²SCAN+rVV10", "before_relaxation": {"source": "a calculated one from the Alexandria database", "space_group": "Amm2", "cell": {"a": 4.386, "b": 4.385, "c": 26.678}, "sites": [["Ce", "2a", 0, 0, 0], ["Y", "2b", 0.5, 0, 0.3424], ["Te", "2a", 0, 0, 0.25], ["Te", "2a", 0, 0, 0.592], ["Te", "2a", 0, 0, 0.8778], ["Te", "2b", 0.5, 0, 0.092], ["Te", "2b", 0.5, 0, 0.4642], ["Te", "2b", 0.5, 0, 0.7501]]}}, "values": {"formation_energy_eV_per_atom": -1.123, "energy_above_hull_meV_per_atom": 4, "cohesive_energy_eV_per_atom": 4.09, "band_gap_eV": 0.0, "states_at_fermi_level_per_eV_per_atom": 0.32, "unenhanced_sommerfeld_coefficient_mJ_per_K2_per_mol_of_atoms": 0.77, "density_g_per_cm3": 6.73, "volume_Å3_per_atom": 30.66, "magnetic_order": "ferromagnetic", "kind_of_order_is_decided_in_this_method": false, "net_moment_μB_per_formula_unit": 0.8, "formation_energy_with_spin_orbit_eV_per_atom": -1.118, "band_gap_with_spin_orbit_eV": 0.0, "states_at_fermi_level_with_spin_orbit_per_eV_per_atom": 0.33, "dimensions_of_bonding": 2, "is_polar": true, "nearest_neighbours_Å": {"Te–Te": 3.08, "Y–Te": 3.21, "Ce–Te": 3.22}, "neighbours": {"Ce": "9 Te at 3.22 to 3.35 Å", "Y": "9 Te at 3.21 to 3.31 Å", "Te1 and Te6": "4 Te at 3.08 Å and 2 Y at 3.29 to 3.31 Å", "Te2 and Te4": "4 Te at 3.08 Å and 2 Ce at 3.34 to 3.35 Å", "Te3": "4 Y at 3.21 Å and 1 Ce at 3.27 Å", "Te5": "1 Y at 3.22 Å and 4 Ce at 3.22 Å"}, "lowest_mixture_of_other_formulas": [{"formula": "CeTe3", "space_group": "Cmcm", "share_of_atoms": 0.5, "formation_energy_eV_per_atom": -1.173, "structure_is_from": "the Materials Project"}, {"formula": "YTe3", "space_group": "Cmcm", "share_of_atoms": 0.5, "formation_energy_eV_per_atom": -1.081, "structure_is_from": "the Materials Project"}], "energy_above_that_mixture_meV_per_atom": 4}, "notes_on_the_results": {"notes": ["Another state ties with parallel spins, which are shown by convention.", "Through its 9 Te, Ce shares faces with 4 Ce, edges with 4 Y, and corners with 4 Ce. Through its 9 Te, Y shares faces with 4 Y, edges with 4 Ce, and corners with 4 Y.", "The strongest bonds, judged by their lengths, form layers, and the shortest contact between those is Te–Te at 4.31 Å.", "The magnetic order is undecided, since the lowest states are too close to rank with confidence."]}, "run_times": {"relaxation_and_ground_state": ["The learned potential PET-MAD, first guess at the structure, which DFT may not use (8 atoms): 9 s on 4 vCPUs (Intel Xeon).", "r²SCAN+rVV10 single point, 3 runs (8 atoms): from 7 s (160 k-points, light settings) to 14 s (160 k-points, spin-polarised, light settings) on 4 vCPUs (AMD EPYC), summing to 30 s.", "r²SCAN+rVV10 single point, 5 runs (spin-polarised, light settings): from 7 s (8 atoms, 288 k-points) to 43 s (16 atoms, 80 k-points) on 16 vCPUs, summing to 2.2 min.", "r²SCAN+rVV10 relaxation, 3 runs (spin-polarised): from 24 s (8 atoms, 243 k-points, 7 steps) to 44 s (8 atoms, 480 k-points, 6 steps) on 16 vCPUs (AMD EPYC), summing to 1.9 min.", "r²SCAN+rVV10 single point (16 atoms, 80 k-points, spin-polarised, light settings): 3.9 min on 16 vCPUs (AMD EPYC).", "r²SCAN+rVV10 single point with band energies (8 atoms, 480 k-points, bands at 182 k-points, spin-polarised): 23 s on 16 vCPUs (AMD EPYC).", "r²SCAN+rVV10 single point with density of states (8 atoms, 100 k-points, 800-point k-mesh for the density of states, spin-polarised): 27 s on 16 vCPUs (Intel Xeon).", "r²SCAN+rVV10+SOC single point with density of states (8 atoms, 100 k-points, 800-point k-mesh for the density of states): 2.2 min on 16 vCPUs (Intel Xeon).", "Together these used 3.0 vCPU-hours."]}}